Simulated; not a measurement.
{"material": "amorphous SiO₂/largely crystalline HfO₂ with an oxide layer of 75% U and 25% B", "family": "dipole layers between amorphous silica and largely crystalline hafnia", "design": {"dopant": "U", "codopant": "B", "share": 25}, "added_cations_1e14_per_cm2": {"B": 1.81, "U": 5.44}, "method": "Learned potentials made this structure. NEP89 quenched the two films, and PET-MAD relaxed them, and then, with every mass set to 25 u, melted the middle of the stack at 5000 K, held it at 3200 K for 4.5 ps, cooled it to 1400 K in 9 ps and then to 100 K, and relaxed it. r²SCAN at 500 eV (PAW, Γ point, dipole correction) then relaxed it for up to 12 steps, towards 0.12 eV/Å. Atoms tagged 0 stayed where the potentials put them, and those tagged 2 moved as one body. The undoped stacks' and crystalline oxides' values were calculated beforehand in the DFT code, with the same PAW files. A threshold shift is the vacuum step of a blank, which is the same stack with a layer of HfO₂, less this stack's.", "check_against_measurements": "This method missed its check: for six elements, differences between mean shifts were 0.32 V off, where 0.25 was allowed and predicting no change gives 0.44. That supports a large change's direction, and not its size. The other quantities are unchecked. No measured shift was compared for B. No measured shift was compared for U.", "limits": "There is no silicon channel, gate metal or fixed charge, and the layer was put at the interface by hand. The potentials have no explicit long-range electrostatics. PET-MAD's energies favour large dipoles more than r²SCAN's do, so it probably exaggerates differences between layers. The slab's free faces can set its gap. The melt's height is fixed by an assumed volume for each oxide, which the added thickness mostly repeats.", "note": "This is one small glass. Its step scatters from glass to glass by 0.6 to 1.2 V, depending on the layer, so only the mean of many is a prediction. A state's shares are as the DFT code divides it among the atoms, and another division would give other shares.", "zero_of_the_shifts": "The blank only adds HfO₂ to HfO₂, which should shift nothing, yet its vacuum step lies 0.26 ± 0.05 V from that of the stack with no layer, for an unknown cause. So the zero of these shifts is unsure by about that much, and those from the blank were mostly more negative than the measured ones.", "threshold_shift_of_all_cells_V": {"mean": -0.336, "standard_error": 0.064, "cells": 117, "mean_from_the_stack_with_no_layer": -0.076}, "r2SCAN": {"vacuum_step_hafnia_less_silica_eV": -2.102, "slab_gap_eV": 1.636, "highest_filled_state_shares": {"O": 0.93, "Si": 0.02, "Hf": 0.01, "U": 0.04, "B": 0.01}, "lowest_empty_state_shares": {"O": 0.15, "Si": 0.0, "Hf": 0.01, "U": 0.84, "B": 0.0}, "threshold_shift_V": 0.542, "largest_force_left_eV_per_angstrom": 0.558, "dopants": {"B": {"effective_coordination_number": 2.97, "oxygen_bond_angstrom": 1.371, "share_of_its_oxygens_on_Si": 0.67, "share_of_its_oxygens_on_Hf": 0.17}, "U": {"effective_coordination_number": 4.76, "oxygen_bond_angstrom": 2.022, "share_of_its_oxygens_on_Si": 0.13, "share_of_its_oxygens_on_Hf": 0.65}}, "Si_O_Si_bridges": 43, "oxygens_on_one_Si": 10, "O_O_bonds": 0}, "structure_from_the_learned_potentials": {"cell_angstrom": [10.5, 10.5, 30.0], "elements": "O O Si O O O O Si Si O O Si O O O Si O O Si Si Si O O Si O O O Si O O Si Si O O O O O Si Si O O O Si Si O O Si O O Si O O O O O O O O O Si O Si Si O O O O Si Si O O Si O Hf O Hf O Hf Hf O O Hf Hf O O O O Hf O O O O O O O Hf O Hf O Hf O Hf O O Hf O O Hf O O O Hf O Hf O O O O O Hf O O O Hf O O O O Hf Hf O Hf Hf Hf O O O Hf O O O O O Hf U O B O U O O O O O O U O O O O O O O U O U O O O O U B O", "tags": "01110100010100111001001000001100110001001010111011101010000110101111011111221112112122221122211211111212211122222222111112111212122112122221122211111111111111111111111111111", "positions_angstrom": [[2.293, 9.936, 7.241], [1.417, 6.137, 15.279], [5.013, 8.514, 14.08], [1.685, 7.711, 11.518], [10.026, 10.475, 7.446], [7.722, 0.781, 9.948], [7.614, 9.796, 6.137], [3.198, 8.731, 6.646], [0.568, 2.601, 8.714], [3.57, 1.266, 12.542], [9.346, 1.275, 5.349], [2.787, 10.497, 13.174], [1.461, 1.271, 8.722], [9.196, 4.045, 5.48], [5.673, 2.532, 11.804], [6.404, 6.268, 9.862], [7.556, 9.354, 11.683], [6.15, 9.936, 8.293], [1.002, 10.329, 8.14], [6.596, 3.83, 11.701], [3.392, 6.002, 7.522], [3.493, 7.612, 7.799], [7.687, 6.774, 10.83], [0.441, 7.893, 5.846], [5.853, 1.203, 6.331], [0.282, 7.858, 7.488], [1.754, 5.787, 7.589], [6.083, 5.442, 6.788], [5.564, 7.601, 10.391], [4.974, 0.437, 10.477], [0.398, 6.431, 8.298], [9.341, 2.633, 6.27], [6.118, 4.775, 10.455], [3.581, 2.812, 10.344], [2.081, 8.043, 5.574], [0.166, 2.857, 7.172], [4.703, 9.292, 6.164], [2.955, 4.165, 9.748], [6.062, 10.117, 6.676], [10.09, 9.16, 5.265], [6.678, 3.122, 17.3], [6.029, 2.026, 8.792], [7.076, 9.599, 15.815], [9.2, 10.286, 6.041], [0.972, 9.434, 9.53], [1.457, 3.799, 9.259], [0.939, 9.098, 11.127], [9.614, 5.577, 7.702], [3.085, 7.292, 20.499], [4.39, 1.758, 11.27], [9.829, 2.349, 9.743], [6.267, 6.156, 8.231], [4.66, 7.439, 15.219], [4.55, 5.86, 6.321], [1.643, 10.204, 12.06], [10.116, 6.56, 5.334], [7.469, 5.895, 6.015], [5.995, 3.833, 6.792], [8.076, 2.392, 7.249], [6.214, 0.572, 9.447], [5.043, 4.799, 15.148], [9.087, 5.544, 6.126], [8.697, 1.802, 10.765], [3.85, 4.76, 8.492], [9.866, 8.948, 11.536], [2.71, 5.378, 10.798], [3.735, 9.191, 13.355], [1.328, 6.16, 11.222], [6.465, 2.39, 7.274], [8.068, 3.162, 11.427], [0.381, 6.351, 9.874], [6.733, 7.953, 11.552], [5.022, 7.358, 18.773], [6.521, 3.355, 19.435], [4.802, 0.593, 22.726], [8.294, 1.855, 24.305], [10.103, 1.98, 20.716], [1.349, 0.835, 20.591], [1.287, 6.074, 20.613], [6.54, 3.006, 24.734], [1.342, 2.173, 18.811], [10.003, 8.681, 19.392], [10.04, 4.441, 23.202], [1.229, 4.744, 19.03], [4.802, 5.843, 22.72], [10.047, 0.565, 24.679], [1.291, 0.598, 22.721], [4.796, 7.103, 24.302], [8.12, 8.522, 15.176], [8.344, 9.897, 19.179], [10.05, 8.256, 24.732], [8.298, 8.571, 22.918], [4.799, 8.57, 22.913], [6.55, 4.703, 21.073], [4.812, 2.253, 19.076], [4.795, 1.855, 24.305], [6.597, 9.937, 21.075], [4.847, 6.111, 20.521], [1.149, 9.908, 19.152], [8.281, 6.066, 20.623], [1.221, 3.382, 14.92], [1.292, 1.856, 24.303], [9.942, 8.23, 17.178], [1.291, 3.322, 22.912], [1.294, 7.106, 24.298], [4.977, 4.754, 19.034], [3.029, 7.409, 17.23], [4.722, 6.086, 16.617], [6.551, 0.565, 24.676], [4.794, 3.317, 22.91], [3.044, 5.813, 24.664], [10.047, 9.693, 23.205], [8.29, 5.849, 22.721], [3.043, 4.436, 23.199], [8.292, 3.322, 22.914], [1.286, 5.846, 22.718], [3.115, 2.285, 16.903], [0.152, 0.373, 16.362], [6.527, 1.949, 20.912], [1.498, 6.054, 17.253], [4.92, 9.935, 19.176], [3.044, 8.253, 24.73], [3.066, 4.746, 20.903], [6.593, 8.715, 19.316], [6.563, 7.238, 20.811], [6.545, 5.813, 24.678], [10.026, 9.953, 21.104], [6.544, 8.255, 24.735], [4.744, 0.863, 20.619], [6.55, 9.688, 23.207], [8.302, 0.598, 22.723], [3.201, 3.491, 19.07], [8.286, 0.778, 20.646], [6.543, 4.44, 23.204], [6.893, 6.038, 16.679], [10.042, 3.007, 24.732], [3.044, 0.564, 24.672], [8.296, 7.103, 24.306], [3.043, 3.005, 24.73], [3.038, 10.001, 21.0], [10.064, 4.69, 21.01], [1.297, 8.573, 22.908], [10.041, 5.814, 24.674], [3.048, 9.689, 23.205], [9.981, 3.372, 19.062], [9.164, 0.691, 11.878], [8.856, 9.838, 11.7], [3.117, 4.863, 17.351], [7.861, 2.652, 15.912], [8.237, 2.143, 19.096], [10.006, 5.484, 16.989], [2.996, 2.039, 20.717], [2.963, 10.007, 17.428], [1.125, 7.318, 18.921], [9.136, 5.964, 14.529], [8.513, 7.082, 16.672], [6.33, 4.669, 13.078], [9.067, 2.963, 14.508], [8.296, 7.353, 18.969], [6.804, 8.805, 17.229], [9.851, 2.851, 17.169], [6.285, 2.882, 14.601], [10.03, 7.23, 20.856], [0.094, 4.796, 14.479], [8.251, 4.662, 19.131], [1.661, 1.29, 16.464], [2.228, 0.475, 14.613], [5.803, 9.734, 14.834], [7.665, 0.572, 16.068], [0.621, 5.37, 12.422], [3.097, 8.735, 18.833], [5.828, 4.148, 14.268], [5.976, 7.806, 12.969]]}, "structure_after_r2SCAN": {"cell_angstrom": [10.5, 10.5, 30.0], "elements": "O O Si O O O O Si Si O O Si O O O Si O O Si Si Si O O Si O O O Si O O Si Si O O O O O Si Si O O O Si Si O O Si O O Si O O O O O O O O O Si O Si Si O O O O Si Si O O Si O Hf O Hf O Hf Hf O O Hf Hf O O O O Hf O O O O O O O Hf O Hf O Hf O Hf O O Hf O O Hf O O O Hf O Hf O O O O O Hf O O O Hf O O O O Hf Hf O Hf Hf Hf O O O Hf O O O O O Hf U O B O U O O O O O O U O O O O O O O U O U O O O O U B O", "tags": "01110100010100111001001000001100110001001010111011101010000110101111011111221112112122221122211211111212211122222222111112111212122112122221122211111111111111111111111111111", "positions_angstrom": [[2.293, 9.936, 7.241], [1.53, 6.022, 15.106], [5.352, 8.575, 13.966], [1.802, 7.683, 11.49], [10.026, 10.475, 7.446], [7.757, 0.78, 9.909], [7.614, 9.796, 6.137], [3.198, 8.731, 6.646], [0.568, 2.601, 8.714], [3.64, 1.312, 12.537], [9.346, 1.275, 5.349], [2.992, 10.46, 13.12], [1.461, 1.271, 8.722], [9.196, 4.045, 5.48], [5.698, 2.618, 11.839], [6.471, 6.262, 9.824], [7.697, 9.344, 11.561], [6.15, 9.936, 8.293], [1.002, 10.329, 8.14], [6.68, 3.857, 11.627], [3.392, 6.002, 7.522], [3.493, 7.612, 7.799], [7.817, 6.747, 10.704], [0.441, 7.893, 5.846], [5.853, 1.203, 6.331], [0.282, 7.858, 7.488], [1.754, 5.787, 7.589], [6.083, 5.442, 6.788], [5.67, 7.608, 10.373], [5.054, 0.455, 10.519], [0.398, 6.431, 8.298], [9.341, 2.633, 6.27], [6.194, 4.756, 10.368], [3.624, 2.792, 10.317], [2.081, 8.043, 5.574], [0.166, 2.857, 7.172], [4.703, 9.292, 6.164], [2.979, 4.136, 9.731], [6.062, 10.117, 6.676], [10.09, 9.16, 5.265], [7.251, 3.404, 16.985], [6.029, 2.026, 8.792], [7.547, 9.633, 15.564], [9.2, 10.286, 6.041], [1.009, 9.435, 9.54], [1.469, 3.785, 9.281], [1.049, 9.077, 11.126], [9.614, 5.577, 7.702], [3.588, 7.516, 20.286], [4.465, 1.794, 11.265], [9.829, 2.373, 9.716], [6.267, 6.156, 8.231], [5.042, 7.556, 15.161], [4.55, 5.86, 6.321], [1.808, 10.138, 12.072], [10.116, 6.56, 5.334], [7.469, 5.895, 6.015], [5.995, 3.833, 6.792], [8.076, 2.392, 7.249], [6.243, 0.575, 9.435], [5.547, 4.88, 15.155], [9.087, 5.544, 6.126], [8.732, 1.781, 10.727], [3.85, 4.76, 8.492], [10.001, 8.92, 11.607], [2.774, 5.34, 10.802], [4.051, 9.24, 13.269], [1.41, 6.154, 11.171], [6.465, 2.39, 7.274], [8.12, 3.127, 11.414], [0.413, 6.342, 9.878], [6.909, 7.933, 11.449], [5.463, 7.554, 18.533], [7.021, 3.574, 19.103], [5.312, 0.827, 22.451], [8.804, 2.089, 24.03], [10.572, 2.24, 20.433], [1.829, 1.085, 20.331], [1.824, 6.266, 20.385], [7.05, 3.24, 24.459], [1.74, 2.384, 18.56], [10.511, 8.893, 19.225], [10.55, 4.675, 22.928], [1.808, 4.92, 18.825], [5.311, 6.077, 22.446], [10.557, 0.798, 24.404], [1.8, 0.832, 22.447], [5.306, 7.336, 24.027], [8.576, 8.497, 14.96], [8.859, 10.106, 18.918], [10.559, 8.49, 24.457], [8.807, 8.805, 22.644], [5.308, 8.804, 22.639], [6.991, 4.911, 20.778], [5.351, 2.43, 18.753], [5.304, 2.089, 24.03], [7.099, 10.172, 20.794], [5.324, 6.275, 20.265], [1.648, 10.144, 18.901], [8.784, 6.3, 20.382], [1.91, 3.257, 14.496], [1.801, 2.09, 24.029], [10.608, 8.018, 16.727], [1.8, 3.556, 22.638], [1.803, 7.34, 24.024], [5.426, 4.95, 18.68], [3.4, 7.605, 17.048], [5.15, 6.216, 16.556], [7.06, 0.799, 24.402], [5.303, 3.551, 22.635], [3.553, 6.047, 24.39], [10.556, 9.927, 22.931], [8.799, 6.082, 22.447], [3.552, 4.67, 22.925], [8.801, 3.555, 22.64], [1.795, 6.08, 22.444], [3.501, 2.405, 16.762], [0.538, 0.355, 16.426], [7.071, 2.181, 20.572], [1.841, 6.288, 17.046], [5.423, 10.121, 18.914], [3.554, 8.487, 24.456], [3.59, 4.996, 20.699], [7.095, 8.917, 19.059], [7.057, 7.445, 20.522], [7.054, 6.047, 24.403], [10.538, 10.196, 20.837], [7.054, 8.489, 24.461], [5.267, 1.074, 20.324], [7.059, 9.922, 22.933], [8.812, 0.832, 22.449], [3.686, 3.602, 18.617], [8.8, 1.025, 20.346], [7.052, 4.674, 22.93], [7.325, 6.213, 16.696], [10.551, 3.241, 24.457], [3.554, 0.798, 24.398], [8.805, 7.337, 24.031], [3.553, 3.239, 24.455], [3.546, 10.236, 20.72], [10.572, 4.934, 20.711], [1.806, 8.807, 22.633], [10.55, 6.048, 24.4], [3.557, 9.923, 22.93], [10.477, 3.666, 18.731], [9.278, 0.674, 11.799], [8.989, 9.822, 11.653], [3.485, 5.063, 17.047], [8.432, 2.669, 15.678], [8.796, 2.364, 18.705], [10.421, 5.502, 17.255], [3.497, 2.254, 20.346], [3.489, 10.184, 17.202], [1.592, 7.545, 18.761], [9.282, 5.188, 14.79], [8.989, 7.075, 16.464], [6.489, 4.804, 12.927], [9.668, 2.527, 14.25], [8.87, 7.571, 18.721], [7.328, 8.902, 17.007], [10.524, 3.05, 16.722], [6.908, 3.077, 14.414], [10.513, 7.476, 20.686], [0.512, 4.436, 14.305], [8.712, 4.854, 18.946], [2.015, 1.334, 16.379], [2.465, 0.365, 14.598], [6.246, 9.773, 14.627], [8.119, 0.615, 15.814], [0.699, 5.354, 12.387], [3.575, 8.927, 18.629], [6.265, 4.298, 14.193], [6.25, 7.756, 12.901]]}, "run_times": ["melt and quench of 2 cells with the learned potential PET-MAD, 64 runs (173 atoms): 2,401 to 6,276 s each on 4 vCPUs (AMD EPYC, Intel Xeon).", "r²SCAN relaxation, 126 runs (173 atoms): 574 to 7,458 s each on 16 vCPUs (AMD EPYC, Intel Xeon).", "HSE06 single point, 4 runs (173 atoms): 693 to 2,666 s each on 16 vCPUs (AMD EPYC, Intel Xeon)."]}